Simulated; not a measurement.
{"formula": "At2Br", "space_group": "C2", "property": "refractive index and optical absorption", "method": {"name": "r²SCAN+rVV10 by independent particles, moved to HSE06's gap, without excitons, local fields, phonons or spin–orbit coupling", "program": "dft", "known_error": "In our tests on 54 crystals with direct gaps over 1.2 eV, it missed the refractive index measured below the gap by 3% on average, while Abbe numbers were about a quarter too high, and absorption near the edge was often only half the measured."}, "notes": ["Local fields would lower the index and the absorption most for light polarised perpendicular to its chains. If p, d or f levels of At form a band edge, spin–orbit coupling mixes them, which can brighten a weak or forbidden transition, though not one that parity forbids, and can shrink the spread between polarisations.", "The onsets share the error of HSE06's gap. We have no test against measurement on compounds of Po or At, and in our tests on 56 of Tl, Pb or Bi, HSE06 without spin–orbit coupling missed the measured gap by 0.5 eV on average, and was usually too wide.", "Coordinates of k are in the reciprocal axes of the conventional cell.", "The remaining notes are on the crystal's structure and ground state.", "Nearly all the compounds of At from which the hull is built are copies of like elements' compounds, so a missing competing phase is likelier than usual.", "Spin–orbit coupling, left out unless a result names it, is strong in At. In our r²SCAN tests it raised four astatides' formation energies by 0.2 eV per At atom, lowered KAtF₄'s by as much, and narrowed the astatides' gaps by up to 0.9 eV.", "The ground state's two gaps alone don't show whether spin–orbit coupling has inverted the bands.", "With spin–orbit coupling a gap in r²SCAN+rVV10 is usually too narrow, unless the bands are inverted, so it needn't be nearer the real one than the gap without."], "caution": "Some of these results are doubtful; see the notes after them.", "values": {"refractive_index_at_long_wavelengths": 3.03, "electronic_permittivity": 9.21, "refractive_index_at_589_nm": 4.64, "refractive_index_at_589_nm_by_polarisation": {"at 3° from a": 2.57, "along b": 4.31, "nearly perpendicular to the ab plane": 6.29}, "birefringence_at_long_wavelengths": 1.667, "birefringence_at_589_nm": 3.716, "abbe_number": null, "onset_of_direct_absorption_at_1_per_μm_eV": 1.58, "onset_above_band_gap_eV": 0.09, "onset_of_direct_absorption_at_10_per_μm_eV": 1.98, "direct_absorption_at_589_nm_per_μm": 23, "efficiency_of_an_ideal_solar_cell_0.5_μm_thick_by_direct_absorption_percent": 28.0}, "structure": {"cell": {"a": 7.494, "b": 4.667, "c": 14.335, "beta": 95.23}, "sites": [["At", "2a", 0, 0, 0], ["At", "2b", 0, 0.3287, 0.5], ["At", "4c", 0.0613, 0.6204, 0.1717], ["Br", "4c", 0.1732, 0.2878, 0.337]], "relaxed_in": "r²SCAN+rVV10", "starting_structure": "a guess, made by putting other elements into another crystal's structure, with its cell estimated from like compounds, by learned potentials and a fit to DFT's volumes"}, "ground_state": {"method": "r²SCAN+rVV10", "program": "dft", "energy_above_hull_meV_per_atom": 9, "magnetic_order": "none"}, "notes_on_the_results": {"notes": ["Every transition is moved up by 0.53 eV, which makes the least direct gap 1.55 eV, as in HSE06. The band gap in HSE06 is 1.49 eV, and without phonons nothing is absorbed between the two.", "The transition across r²SCAN+rVV10's least direct gap, at the zone-boundary point k = (0, 0, 0.5), is weak: its Kane energy 2|p|²/m is 0.13 eV, as a mean over polarisations. The first transition at that point whose mean Kane energy is 1 eV or more lies 1.78 eV higher.", "Some polarisation reaches 1 per μm at 1.55 eV, and at 1.79 eV all of them do, a spread of 0.24 eV. The first polarisation lies at 8° from c and the last nearly perpendicular to the bc plane, 89° apart.", "Up to 9 eV, the mean ε₂, smoothed by 0.1 eV, has peaks of 18 at 2.5 eV, 3.0 at 5.3 eV and 5.4 at 8.4 eV.", "Light of 589 nm lies above the direct gap, so the index there is the real part of a complex one, which we haven't tested and which can change fast with the wavelength. The mean index doesn't rise from 656 nm to 486, where it is 4.21 and 3.64, so it has no Abbe number.", "Sunlight (AM1.5G) offers 29.5 mA/cm² above the band gap of 1.49 eV, of which a film 500 nm thick on a mirror, with no reflection at its front, absorbs 25.6 by direct transitions. With only the radiative loss of a perfect absorber with that gap, a film's efficiency would be 28.0%.", "Spin–orbit coupling, which is left out, narrows the least direct gap by 0.42 eV, and may move the onsets by as much. A solar cell's efficiency could be far from this one.", "The remaining notes are on the crystal's structure and ground state.", "The crystal's relaxation moved far from the starting structure.", "At its size, the gap in r²SCAN+rVV10 is typically 20 to 40% too narrow, by our tests, and can be under half the real one."]}, "run_times": {"this_property": ["HSE06 single point with band energies (6 atoms, 72 k-points, bands at 3 k-points): 93 s on 16 vCPUs (Intel Xeon).", "r²SCAN+rVV10 single point with independent-particle optics, 2 runs (6 atoms, 128 k-points): 79 s (1 k-point for the optics, 12 empty bands) and 32 min (42 empty bands, k·p interpolation between the k-points) on 4 vCPUs (Intel Xeon).", "Together these used 2.7 vCPU-hours."]}}